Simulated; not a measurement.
{"formula": "Nb4FeP", "space_group": "P4/mcc", "property": "magnetocrystalline anisotropy and orbital moments", "method": {"name": "r²SCAN with spin–orbit coupling, in the projected form, by second variation, summed by tetrahedra", "program": "dft", "known_error": "On 20 ferromagnetic metals in our tests, given their measured structures and orders, it had the measured easy direction for 16 and the anisotropy constant within a factor of two for 10, but another order can reverse its sign. r²SCAN has no unique form for spins that can tilt. On 60 random magnets with small cells, in the DFT code but with smearing, older PAW data and coarser k-meshes, the spin–orbit part in its multicollinear form, which we trust less, differed from the projected form's by a median of 21%, and had the other sign for 6. In the projected form, second variation came within 10% of self-consistent runs for 56 of the 58 of those that had both."}, "notes": ["The anisotropy is for 0 K, and includes the dipolar energy. We haven't tested the orbital moments against measurements.", "The remaining notes are on the crystal's structure and ground state.", "r²SCAN puts the magnetic metals Cr, Fe and Co too low in energy beside many of their compounds, so one that has been made can seem unstable, most of all where that element is among its competing phases.", "r²SCAN can give a metal moments that are too large, or that the real one lacks, and can choose the wrong order."], "structure": {"cell": {"a": 6.168, "c": 4.992}, "sites": [["Nb", "8m", 0.1622, 0.3378, 0], ["Fe", "2a", 0, 0, 0.25], ["P", "2c", 0.5, 0.5, 0.25]], "relaxed_in": "r²SCAN", "starting_structure": "a calculated one from the Materials Project"}, "values": {"anisotropy_constant_MJ_per_m3": -0.62, "anisotropy_energy_meV_per_magnetic_atom": -0.37, "easy_plane_at_right_angles_to": "c", "direction_is_clear_of_the_k_point_error": true, "spin_magnetisation_T": 0.15, "orbital_moments_μB": {"spins along c": {"Nb": -0.011, "Fe": 0.059}, "spins along a": {"Nb": -0.005, "Fe": 0.049}}}, "ground_state": {"method": "r²SCAN", "program": "dft", "energy_above_hull_meV_per_atom": 131, "magnetic_order": "ferromagnetic"}, "notes_on_the_results": {"notes": ["Spin–orbit coupling is added to the collinear state by second variation. In r²SCAN the spin moments within atomic spheres are Nb −0.09, Fe 1.83 μB.", "The spins lie in the plane at right angles to c. Along c they cost 0.365 meV per magnetic atom more, so K = −0.62 MJ/m³, to within about 0.30 from the k-points and how they are summed.", "In meV per magnetic atom, the energy along a less that along c is made of −0.048 from spin–orbit coupling in second variation with smearing, −0.351 from removing the smearing and +0.034 from the dipolar fields between the atoms (without a sample's shape). Half the change in each element's spin–orbit energy is Nb +0.055, Fe −0.091, P +0.000. That splits what two elements cause together equally between them, and would add up to the first part if second order were exact. The shares leave out what removing the smearing adds, so they are at best a rough guide to which element causes the anisotropy.", "Orbital moments are means over a site's atoms, projected on orthogonalised (Löwdin) atomic orbitals, in second variation, and positive where parallel to the atom's spin.", "The anisotropy field 2|K|/M would be 10.0 T, but no field, magnetic hardness or energy product is given as a value where μ₀M is under 0.2 T.", "The dipolar part is summed over the spin density of the run without spin–orbit coupling. It leaves out each atom's field on itself, taking an atom to be all the points that lie nearest to it.", "In its projected form, r²SCAN sees the spin density only along the direction that is being tested, so a tilt of the spins away from that direction has no exchange field.", "The finest k-mesh has 6,750 points. The directions' energies are summed on it by tetrahedra, which have no smearing but converge more slowly with the k-mesh. The density, the spin and orbital moments and the elements' shares have a Gaussian smearing of 0.1 eV. The PAW data and the cutoff, of 561 eV, are the defaults of the DFT code."]}, "run_times": {"this_property": ["r²SCAN single point (12 atoms, 250 k-points, spin-polarised): 72 s on 4 vCPUs (Intel Xeon).", "NumPy and SciPy, dipolar sum over the spin density: 13 s on 4 vCPUs (Intel Xeon).", "r²SCAN single point with force-theorem magnetic anisotropy, continued from the converged state, 2 runs (12 atoms, 250 k-points, spin-polarised): 8.8 min (2,000-point k-mesh for the non-self-consistent bands) and 20 min (6,750-point k-mesh for the non-self-consistent bands) on 4 vCPUs (Intel Xeon).", "Together these used 2.0 vCPU-hours."]}}